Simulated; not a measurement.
{"formula": "Cs2HgBr3Cl", "space_group": "Immm", "property": "relaxed structure and formation energy", "method": {"name": "r²SCAN+rVV10", "program": "dft"}, "notes": ["A learned potential took the relaxation's first steps, and DFT finished it. No distortion of lower symmetry was looked for, except any that an order of spins or orbitals brings, so the crystal may be unstable against one.", "The values with spin–orbit coupling rest on a further run, with no atom moved. All the others leave it out.", "The hull is built from a list of measured and predicted phases of these elements, in the same method. Most of those were relaxed by a learned potential and then loosely by DFT, which in a few left the potential's cell as it was.", "A label such as Br1 counts that element's sites, in the structure's order.", "The formation energy is relative to bcc Cs, solid Hg, solid Br₂ and Cl₂ molecules.", "Our list of phases has no other structure of this formula, so none was compared.", "The gap of a halide in r²SCAN+rVV10 is typically 25 to 35% too narrow, by our tests."], "values": {"formation_energy_eV_per_atom": -1.514, "energy_above_hull_meV_per_atom": 8, "cohesive_energy_eV_per_atom": 2.67, "band_gap_eV": 1.47, "gap_is_direct": false, "least_direct_gap_eV": 2.42, "density_g_per_cm3": 4.7, "volume_Å3_per_atom": 37.41, "magnetic_order": "none", "formation_energy_with_spin_orbit_eV_per_atom": -1.51, "band_gap_with_spin_orbit_eV": 1.43, "least_direct_gap_with_spin_orbit_eV": 2.29, "dimensions_of_bonding": 3, "is_polar": false, "nearest_neighbours_Å": {"Hg–Cl": 2.72, "Hg–Br": 2.75, "Cs–Br": 3.58}, "neighbours": {"Cs": "7 Br (1 at 3.58, 2 at 3.61 and 4 at 3.89 Å) and 2 Cl at 3.65 Å", "Hg": "2 Cl at 2.72 Å and 4 Br (2 at 2.75 and 2 at 2.77 Å) [HgCl₂Br₄ octahedron]", "Br1": "2 Hg at 2.77 Å (180° apart) and 4 Cs at 3.61 Å", "Br2": "1 Hg at 2.75 Å and 5 Cs (1 at 3.58 and 4 at 3.89 Å)", "Cl": "2 Hg at 2.72 Å (180° apart) and 4 Cs at 3.65 Å"}, "lowest_mixture_of_other_formulas": [{"formula": "Cs2HgBr2Cl2", "space_group": "I4/mmm", "share_of_atoms": 0.5, "formation_energy_eV_per_atom": -1.606, "structure_is_from": "Alexandria"}, {"formula": "Cs7Hg3Br13", "space_group": "I4/mcm", "share_of_atoms": 0.411, "formation_energy_eV_per_atom": -1.494, "structure_is_by_analogy": true}, {"formula": "CsHgBr3", "space_group": "C2/c", "share_of_atoms": 0.089, "formation_energy_eV_per_atom": -1.186, "structure_is_from": "the Materials Project"}], "energy_above_that_mixture_meV_per_atom": 8}, "structure": {"cell": {"a": 5.433, "b": 5.531, "c": 17.429}, "sites": [["Cs", "4i", 0, 0, 0.3633], ["Hg", "2a", 0, 0, 0], ["Br", "2d", 0.5, 0, 0.5], ["Br", "4i", 0, 0, 0.158], ["Cl", "2b", 0, 0.5, 0.5]], "relaxed_in": "r²SCAN+rVV10", "before_relaxation": {"source": "a calculated one from the Alexandria database", "space_group": "Immm", "cell": {"a": 5.62, "b": 5.7, "c": 17.694}, "sites": [["Cs", "4i", 0, 0, 0.3649], ["Hg", "2a", 0, 0, 0], ["Br", "2d", 0.5, 0, 0.5], ["Br", "4i", 0, 0, 0.1562], ["Cl", "2b", 0, 0.5, 0.5]]}}, "notes_on_the_results": {"notes": ["Through its 4 Br and 2 Cl, Hg shares corners with 4 Hg (Hg–Cl/Br–Hg 180°). That count leaves out Cs.", "No moments survive from a start with parallel spins.", "The band gap is indirect, from the zone-boundary point k = (0.5, 0.5, 0) to Γ. The least direct gap lies at Γ. Here k is in the reciprocal axes of the conventional cell."], "on_the_method": {"known_error": "On compounds with a large volume per atom in our tests, it missed measured formation enthalpies by 0.06 eV per atom and volumes by 1.7% on average. Its competing phases and elements may have used any of our builds. Put on one zero, their energies agreed within 0.13 meV per atom in nine of ten, but about one magnetic run in fifty ended in another state."}}, "run_times": {"relaxation_and_ground_state": ["The learned potential PET-MAD, first guess at the structure, which DFT may not use (7 atoms): 11 s on 4 vCPUs (AMD EPYC).", "r²SCAN+rVV10 single point, 2 runs (7 atoms): 12 s (24 k-points) and 17 s (32 k-points, spin-polarised) on 4 vCPUs (Intel Xeon).", "r²SCAN+rVV10 relaxation (7 atoms, 32 k-points, 7 steps): 25 s on 4 vCPUs (Intel Xeon).", "r²SCAN+rVV10 relaxation (7 atoms, 147 k-points, 5 steps): 13 s on 16 vCPUs (Intel Xeon).", "r²SCAN+rVV10 single point with band energies, 3 runs (7 atoms, 36 k-points): from 13 s (bands at 24 k-points) to 23 s (bands at 63 k-points) on 4 vCPUs (Intel Xeon), summing to 49 s.", "r²SCAN+rVV10+SOC single point with band energies (7 atoms, 24 k-points, bands at 10 k-points): 12 s on 16 vCPUs (Intel Xeon).", "Together these used 14 vCPU-minutes."]}}